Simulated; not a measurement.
{"material": "amorphous Sr₀.₇Al₀.₃O₀.₈₄N₀.₂₁ on 4H-SiC", "family": "amorphous insulators on GaN and silicon carbide", "design": {"channel": "4H-SiC", "host": "Sr", "guest": "Al", "share": 0.3, "nitrogen": 0.2}, "what": "one cell of amorphous Sr₀.₇Al₀.₃O₀.₈₄N₀.₂₁", "formula": "Al16Sr38N12O44", "method": "Quenched from the melt with the learned potential PET-MAD, which also gave the vibrations, and relaxed with its cell in r²SCAN (our DFT code). The gap with vibrations is from one snapshot, so its difference from the gap at rest is noisy. A gap is at Γ. It passes over one filled level for every 20 anions, and up to as many empty ones that are spread over fewer than ten atoms. Our DFT code is version 0.2.0, and VASP is version 6.6.1, in our patched build r10. PET-MAD gives forces in two ways, as the gradient of its energy and by a quicker direct prediction, which needn't agree with it. This cell was quenched with the gradient, and the glasses in the method's own check against measurements with the direct forces. The optical permittivity is from r²SCAN in VASP.", "check_against_measurements": {"summary": "Barriers for holes were compared with 18 photoemission values from three groups, mostly of simple oxides on GaN. A change of insulator within one group's values was 0.63 eV off, against 1.03 eV for predicting no change, but among the metal oxides alone it was hardly better than predicting no change. Barriers for electrons failed the same check (1.6 eV off, no better than no change), and oxynitrides, the interface's own dipole and the other properties are unchecked.", "properties": {"barrier for holes": {"bar": "missed, with an error in a change of 0.63 eV, where 0.5 was allowed and predicting no change gives 1.03", "least_change_taken_as_resolved": "0.65 eV"}}, "failed": {"barrier for electrons": "an error in a change of 1.63 eV, against a bar of 0.50 and 1.60 for predicting no change"}}, "known_limit": "Against 12 measured cases on GaN and SiC, ten of this method's conduction edges were within about 0.8 eV, as often high as low. MgO's was about 3 eV too low, and that of an oxide of Al and Ti 1.5 eV too high. So a change in the barrier for electrons between insulators was no better than predicting none.", "caveats": ["By our own rule, a cell is partly crystallised if its cations' strongest Bragg peak is over half a perfect crystal's. Glassy ones have 0.15 to 0.4 of it, and some lie between.", "The hybrid's gaps of these glasses can miss those of real films by about 2 eV either way. Silica's is 9.9 eV against a measured 8.9 (Afanas'ev and Stesmans, 2000), and MgO's barriers on GaN are 2.3 eV for holes and 0.1 for electrons, against a measured 1.2 and 2.8 (Supardan and colleagues, 2019)."], "quench_ps": 13.8, "partly_crystallised": false, "density_g_cm3": 4.232, "optical_permittivity_zz": 3.61, "gap_ev": {"r2scan": 2.26, "hse06": 2.989, "dielectric_dependent_pbe0": 3.908, "dielectric_dependent_pbe0_with_vibrations": 3.726}, "cations": {"Al": {"anions_around": 4.0, "median_bond_angstrom": 1.814}, "Sr": {"anions_around": 5.737, "median_bond_angstrom": 2.585}}, "largest_force_left_ev_angstrom": 0.034, "structure_from_learned_potential": {"lattice_angstrom": [[12.216, 0.0, 0.0], [0.0, 12.216, 0.0], [0.0, 0.0, 12.216]], "sites_fractional": [["Al", 0.4951, 0.431, 0.8028], ["O", 0.5581, 0.0277, 0.6836], ["Sr", 0.746, 0.8531, 0.9884], ["Al", 0.5791, 0.3464, 0.5155], ["O", 0.1548, 0.8215, 0.2684], ["N", 0.137, 0.3161, 0.9121], ["O", 0.9039, 0.3052, 0.3815], ["Sr", 0.5317, 0.7528, 0.8195], ["Sr", 0.4615, 0.5661, 0.0167], ["O", 0.2637, 0.9076, 0.4529], ["Sr", 0.9894, 0.6482, 0.8148], ["O", 0.2241, 0.1098, 0.0265], ["O", 0.602, 0.7188, 0.0228], ["N", 0.8355, 0.2178, 0.8093], ["Sr", 0.0602, 0.431, 0.5293], ["Al", 0.6816, 0.9754, 0.741], ["Sr", 0.3561, 0.2357, 0.9004], ["O", 0.0129, 0.6118, 0.441], ["Al", 0.5227, 0.5501, 0.5607], ["Sr", 0.9678, 0.7253, 0.2501], ["O", 0.8098, 0.5899, 0.2726], ["Al", 0.5452, 0.3293, 0.0654], ["Sr", 0.7582, 0.5805, 0.078], ["O", 0.8663, 0.393, 0.1339], ["Sr", 0.641, 0.2262, 0.7339], ["O", 0.2057, 0.2295, 0.517], ["O", 0.0062, 0.0552, 0.7325], ["O", 0.3892, 0.8197, 0.0546], ["O", 0.1877, 0.4274, 0.3755], ["Sr", 0.3477, 0.1013, 0.4802], ["Sr", 0.5727, 0.0881, 0.9991], ["O", 0.6574, 0.2345, 0.1227], ["O", 0.1642, 0.5657, 0.9027], ["O", 0.6721, 0.8479, 0.4981], ["Sr", 0.9609, 0.3677, 0.7671], ["Al", 0.1167, 0.2214, 0.0254], ["N", 0.8556, 0.7025, 0.6113], ["Sr", 0.8464, 0.1826, 0.2056], ["O", 0.6946, 0.8325, 0.7332], ["N", 0.5815, 0.4607, 0.1329], ["O", 0.5476, 0.563, 0.8334], ["Sr", 0.2875, 0.93, 0.9323], ["Al", 0.9818, 0.8137, 0.0064], ["O", 0.0932, 0.72, 0.6586], ["O", 0.619, 0.6526, 0.6068], ["Al", 0.1283, 0.9015, 0.3907], ["Sr", 0.7718, 0.3289, 0.9682], ["Sr", 0.3223, 0.3875, 0.5327], ["Sr", 0.9784, 0.464, 0.2864], ["O", 0.3469, 0.5984, 0.1927], ["Al", 0.4204, 0.9977, 0.7377], ["N", 0.0219, 0.8556, 0.4863], ["O", 0.7062, 0.0091, 0.8773], ["Sr", 0.9132, 0.0555, 0.9162], ["Sr", 0.2665, 0.625, 0.6955], ["Al", 0.5234, 0.809, 0.1068], ["O", 0.9213, 0.8377, 0.8787], ["Sr", 0.9178, 0.88, 0.6938], ["O", 0.0761, 0.0314, 0.3424], ["N", 0.5293, 0.417, 0.6493], ["Sr", 0.1227, 0.2225, 0.351], ["Sr", 0.6659, 0.8955, 0.3019], ["O", 0.6021, 0.9314, 0.1083], ["N", 0.1615, 0.4349, 0.6937], ["O", 0.3114, 0.103, 0.2597], ["O", 0.8602, 0.4967, 0.8782], ["N", 0.3763, 0.8504, 0.726], ["O", 0.9466, 0.6784, 0.0399], ["N", 0.5578, 0.3255, 0.9034], ["O", 0.9388, 0.2105, 0.5833], ["O", 0.9117, 0.8967, 0.1033], ["Sr", 0.463, 0.8139, 0.5256], ["Sr", 0.5136, 0.1716, 0.2751], ["O", 0.1713, 0.2632, 0.1571], ["Sr", 0.7935, 0.5727, 0.4684], ["Sr", 0.1524, 0.196, 0.6935], ["Sr", 0.2139, 0.6944, 0.0824], ["O", 0.4722, 0.2719, 0.447], ["O", 0.9926, 0.1551, 0.0621], ["Sr", 0.0214, 0.4844, 0.0267], ["Sr", 0.6494, 0.0651, 0.4969], ["O", 0.6019, 0.4797, 0.4472], ["O", 0.8644, 0.4275, 0.5882], ["O", 0.3112, 0.0762, 0.6802], ["O", 0.1191, 0.8529, 0.0043], ["O", 0.1051, 0.5677, 0.1875], ["Sr", 0.7104, 0.3967, 0.2688], ["Sr", 0.5071, 0.5917, 0.2979], ["Al", 0.2943, 0.1776, 0.1398], ["Sr", 0.9192, 0.0323, 0.4562], ["O", 0.3524, 0.4357, 0.8413], ["N", 0.4162, 0.2529, 0.1018], ["Sr", 0.3598, 0.9066, 0.2686], ["N", 0.6982, 0.2611, 0.5272], ["Al", 0.84, 0.3001, 0.5169], ["O", 0.788, 0.0334, 0.6552], ["Al", 0.8875, 0.1372, 0.6968], ["Al", 0.9966, 0.7175, 0.5426], ["Sr", 0.2746, 0.424, 0.2001], ["Al", 0.203, 0.4358, 0.8393], ["N", 0.393, 0.6068, 0.5097], ["O", 0.4309, 0.0496, 0.8732], ["O", 0.5169, 0.7773, 0.2482], ["O", 0.5018, 0.9983, 0.382], ["Al", 0.7171, 0.7632, 0.604], ["Sr", 0.2183, 0.6308, 0.3664], ["O", 0.7714, 0.0589, 0.3348], ["Sr", 0.7244, 0.5251, 0.7306], ["Sr", 0.1915, 0.9024, 0.6373], ["Sr", 0.0884, 0.9916, 0.1502]]}, "structure_after_r2scan": {"lattice_angstrom": [[12.018, -0.037, 0.115], [-0.037, 12.539, -0.135], [0.115, -0.135, 12.067]], "sites_fractional": [["Al", 0.4966, 0.4302, 0.8113], ["O", 0.5523, 0.0224, 0.672], ["Sr", 0.7483, 0.8653, 0.9799], ["Al", 0.5833, 0.3466, 0.5248], ["O", 0.1492, 0.8191, 0.2694], ["N", 0.1377, 0.3363, 0.9435], ["O", 0.8895, 0.3062, 0.3738], ["Sr", 0.5398, 0.7404, 0.8149], ["Sr", 0.4572, 0.5732, 0.0199], ["O", 0.2657, 0.8933, 0.4533], ["Sr", 0.9803, 0.6558, 0.8109], ["O", 0.2185, 0.1197, 0.0207], ["O", 0.6144, 0.7249, 0.0126], ["N", 0.8404, 0.222, 0.8081], ["Sr", 0.074, 0.4875, 0.5516], ["Al", 0.6763, 0.9777, 0.7307], ["Sr", 0.3498, 0.2409, 0.9041], ["O", 0.0004, 0.6258, 0.426], ["Al", 0.5202, 0.5477, 0.5651], ["Sr", 0.9629, 0.7215, 0.2454], ["O", 0.801, 0.59, 0.268], ["Al", 0.5387, 0.3328, 0.0672], ["Sr", 0.7504, 0.5846, 0.0706], ["O", 0.8659, 0.3968, 0.1316], ["Sr", 0.6401, 0.217, 0.7447], ["O", 0.2217, 0.2214, 0.5078], ["O", 0.0026, 0.0585, 0.7239], ["O", 0.3924, 0.8017, 0.0495], ["O", 0.1732, 0.4307, 0.3813], ["Sr", 0.3404, 0.0822, 0.4674], ["Sr", 0.5698, 0.0925, 0.996], ["O", 0.6527, 0.2394, 0.1238], ["O", 0.1605, 0.5724, 0.8935], ["O", 0.6788, 0.82, 0.489], ["Sr", 0.9721, 0.3657, 0.7712], ["Al", 0.1124, 0.2281, 0.0399], ["N", 0.86, 0.6993, 0.6203], ["Sr", 0.8403, 0.1891, 0.2064], ["O", 0.6941, 0.839, 0.7271], ["N", 0.5772, 0.4644, 0.1292], ["O", 0.5601, 0.555, 0.8418], ["Sr", 0.2983, 0.9303, 0.9412], ["Al", 0.9856, 0.8244, 0.0046], ["O", 0.1038, 0.6837, 0.636], ["O", 0.6202, 0.6452, 0.6191], ["Al", 0.1276, 0.8975, 0.3951], ["Sr", 0.7707, 0.3331, 0.9693], ["Sr", 0.3243, 0.3787, 0.5269], ["Sr", 0.9759, 0.4647, 0.2917], ["O", 0.3394, 0.596, 0.2007], ["Al", 0.4166, 0.9941, 0.7346], ["N", 0.0214, 0.8585, 0.4994], ["O", 0.7039, 0.0162, 0.8675], ["Sr", 0.9182, 0.0641, 0.9127], ["Sr", 0.2797, 0.6197, 0.7067], ["Al", 0.5293, 0.8071, 0.0999], ["O", 0.9324, 0.8478, 0.8727], ["Sr", 0.9085, 0.8895, 0.688], ["O", 0.0852, 0.0293, 0.3549], ["N", 0.5174, 0.419, 0.6525], ["Sr", 0.0968, 0.2326, 0.3734], ["Sr", 0.6675, 0.8946, 0.3041], ["O", 0.5934, 0.9351, 0.103], ["N", 0.1794, 0.412, 0.7021], ["O", 0.3237, 0.0727, 0.2338], ["O", 0.8616, 0.4985, 0.8744], ["N", 0.3792, 0.8473, 0.7365], ["O", 0.9471, 0.6914, 0.0329], ["N", 0.5553, 0.3218, 0.9047], ["O", 0.9444, 0.2078, 0.5717], ["O", 0.9104, 0.9074, 0.0999], ["Sr", 0.4685, 0.8148, 0.5268], ["Sr", 0.5148, 0.1565, 0.2651], ["O", 0.1676, 0.2473, 0.1805], ["Sr", 0.7922, 0.5766, 0.4646], ["Sr", 0.156, 0.1902, 0.6811], ["Sr", 0.2084, 0.6946, 0.0803], ["O", 0.4945, 0.2564, 0.447], ["O", 0.9874, 0.1583, 0.0673], ["Sr", 0.0125, 0.495, 0.0234], ["Sr", 0.6387, 0.0929, 0.4939], ["O", 0.6032, 0.4754, 0.4524], ["O", 0.8856, 0.432, 0.5822], ["O", 0.3044, 0.0573, 0.668], ["O", 0.1262, 0.858, 0.0102], ["O", 0.0981, 0.5691, 0.1858], ["Sr", 0.7055, 0.4011, 0.2649], ["Sr", 0.5074, 0.5912, 0.3002], ["Al", 0.2924, 0.1717, 0.1416], ["Sr", 0.9139, 0.0279, 0.4564], ["O", 0.3568, 0.4483, 0.867], ["N", 0.4104, 0.2559, 0.1072], ["Sr", 0.3622, 0.889, 0.2657], ["N", 0.7066, 0.2743, 0.5562], ["Al", 0.8484, 0.3061, 0.5182], ["O", 0.7826, 0.0411, 0.6451], ["Al", 0.8866, 0.1418, 0.6893], ["Al", 0.9945, 0.7201, 0.5395], ["Sr", 0.2597, 0.4221, 0.1903], ["Al", 0.2072, 0.4383, 0.851], ["N", 0.394, 0.6086, 0.5118], ["O", 0.4279, 0.0594, 0.8663], ["O", 0.5264, 0.7692, 0.2396], ["O", 0.5044, 0.9867, 0.3837], ["Al", 0.719, 0.7538, 0.6071], ["Sr", 0.2178, 0.6338, 0.3652], ["O", 0.7634, 0.0643, 0.3361], ["Sr", 0.7283, 0.5056, 0.7226], ["Sr", 0.1934, 0.8886, 0.642], ["Sr", 0.0911, 0.9991, 0.1564]]}, "run_times": ["r²SCAN and HSE06 on the channel's crystal in our DFT code (8 atoms): 8 s on 16 vCPUs (Intel Xeon).", "melt and quench of the insulator on the channel with PET-MAD, 10 runs (281 atoms): 626 to 1,170 s each on 16 vCPUs (AMD EPYC, Intel Xeon).", "r²SCAN relaxation of the stack in our DFT code, 10 runs (377 atoms): 323 to 743 s each on 16 vCPUs (AMD EPYC, Intel Xeon).", "melt, quench and vibrations of the glass with PET-MAD, on its energy's gradient, 6 runs (110 atoms): 2,585 to 3,644 s each on 4 vCPUs (AMD EPYC).", "r²SCAN relaxation of the glass in our DFT code, 6 runs (110 atoms): 165 to 582 s each on 16 vCPUs (AMD EPYC, Intel Xeon).", "levels of the glass in our DFT code, once with HSE06 and twice with dielectric-dependent PBE0, 6 runs (110 atoms): 244 to 824 s each on 16 vCPUs (AMD EPYC, Intel Xeon)."]}